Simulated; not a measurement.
{"formula": "Sc5AsS4", "space_group": "Immm", "property": "pair of antisites", "of": {"defect": "As and Sc on each other's sites", "ends_as": "another defect, in which an exchanged atom lies far from the site that it was given", "charge": 0}, "method": {"name": "r²SCAN supercell, relaxed in a fixed cell", "program": "dft", "known_error": "It wasn't checked against measurement; in our tests larger cells changed it by up to 0.52 eV, and may change it by more where the two atoms aren't neighbours or leave their sites."}, "notes": ["Two nearby atoms of unlike elements, from among As and Sc, were exchanged in a supercell of 60 atoms that repeats every 11.2 Å, and all atoms were relaxed in the fixed cell.", "An element's sites are numbered in the order in which the structure lists them."], "caution": "Some of these results are doubtful; see the notes after them.", "values": {"energy_to_exchange_two_nearby_atoms_eV": 9.3}, "structure": {"cell": {"a": 3.726, "b": 5.267, "c": 18.601}, "sites": [["Sc", "2a", 0, 0, 0], ["Sc", "4i", 0, 0, 0.2004], ["Sc", "4i", 0, 0, 0.3975], ["As", "2d", 0.5, 0, 0.5], ["S", "4j", 0.5, 0, 0.1011], ["S", "4j", 0.5, 0, 0.2984]], "relaxed_in": "r²SCAN", "starting_structure": "a calculated one from the Alexandria database"}, "ground_state": {"method": "r²SCAN", "program": "dft", "energy_above_hull_meV_per_atom": 13, "magnetic_order": "none"}, "notes_on_the_results": {"notes": ["The cheapest pair that stays exchanged is As–Sc2 (4.56 Å), whose exchange takes 9.30 eV.", "The exchanged Sc ends 1.4 Å and the exchanged As ends 1.5 Å from the site that it was given, so the energy is that of what the swap turns into, and not of a plain pair of antisites. The distances that shorten by 0.4 Å or more, to under 3.6 Å, are 1 As–Sc from 3.73 to 2.64 Å, 1 As–Sc from 4.56 to 2.71 Å, 3 Sc–Sc from 3.73 to 3.25 Å, 2 S–Sc from 3.73 to 2.64 Å, 3 As–Sc from 3.71 to 2.82 Å, 1 Sc–Sc from 4.56 to 3.36 Å and 3 more, which may include new bonds. In all, 2 Sc, 1 As and 1 S move by 0.7 to 1.5 Å.", "The exchanged atoms' moments: Sc +0.5 μB, against +0.0 on its own site. Each is counted in a sphere whose size follows the atom's shortest bond, so part of a change can come from that. It has a moment of 1.79 μB.", "The final run's finer k-points raised the swap's energy by 0.10 eV, which is included. A learned potential (PET-OMat) gave DFT its first guesses. It also pushed the atoms around this pair to look for other minima, and the lowest that it reached in that way led DFT to the form that counts. Also relaxed: As–Sc2 (4.56 Å) from its first guess, 0.07 eV higher; As–Sc1 (4.56 Å) from a pushed guess, 0.77 eV higher; As–Sc3 (5.90 Å) from a pushed guess, 0.78 eV higher; As–Sc3 (5.90 Å) from its first guess, 0.79 eV higher; As–Sc1 (4.56 Å) from its first guess, 1.11 eV higher. Part of that comparison is only on the relaxation's coarser k-points. As–Sc3 (2.67 Å) and As–Sc1 (2.63 Å) don't count, since on relaxing one of the two atoms goes back to its own site. But the exchange of As–Sc1 (2.63 Å) then leaves another defect, with an atom of Sc 1.7 Å from the nearest Sc site. That takes only about 6.9 eV, on the relaxation's k-points and with no further check, so the crystal may disorder more easily than its swap suggests."]}, "run_times": {"this_property": ["The learned potential PET-OMat, relaxations of a supercell with an antisite pair, 2 runs (60 atoms): 34 s (2 defect positions) and 1.7 min (3 defect positions) on 16 vCPUs.", "r²SCAN relaxation in a fixed cell, 12 runs (60 atoms, 3×3×3 k-mesh): from 74 s (5 steps) to 11 min (spin-polarised, 6 steps) on 16 vCPUs, summing to 50 min.", "r²SCAN relaxation in a fixed cell, 3 runs (60 atoms, 3×3×3 k-mesh): from 6 s (5 steps) to 11 s (spin-polarised, 5 steps) on one H100 GPU, summing to 27 s.", "r²SCAN single point, 8 runs (60 atoms): from 7 s (3×3×3 k-mesh, spin-polarised) to 26 s (180 k-points, spin-polarised) on one H100 GPU, summing to 1.7 min.", "r²SCAN single point (10 atoms, 162 k-points): 26 s on 4 vCPUs (Intel Xeon Platinum 8488C).", "r²SCAN single point, 19 runs: from 35 s (10 atoms, 1,080 k-points) to 15 min (60 atoms, 180 k-points, spin-polarised) on 16 vCPUs, summing to 73 min.", "Together these used 33 vCPU-hours and 2.1 min of an H100.", "Its runs, timed or not, include those on the perfect crystal."]}}